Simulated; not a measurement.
{"formula": "LaSnOS2", "space_group": "P4/nmm", "property": "relaxed structure and formation energy", "method": {"name": "r²SCAN", "program": "dft", "known_error": "On compounds other than oxides and halides in our tests, it missed measured formation enthalpies by 0.06 eV per atom and volumes by 1.6% on average. Its competing phases and elements may have used any of our builds. Put on one zero, their energies agreed within 0.13 meV per atom in nine of ten, but about one magnetic run in fifty ended in another state."}, "notes": ["A learned potential took the relaxation's first steps, and DFT finished it. No distortion of lower symmetry was looked for, except any that an order of spins or orbitals brings, so the crystal may be unstable against one.", "The values with spin–orbit coupling rest on a further run, with no atom moved. All the others leave it out.", "The hull is built from a list of measured and predicted phases of these elements, in the same method. Most of those were relaxed by a learned potential and then loosely by DFT, which in a few left the potential's cell as it was.", "The states at the Fermi level are averaged over about 0.1 eV.", "A label such as S1 counts that element's sites, in the structure's order.", "Our list of phases has no other structure of this formula, so none was compared."], "structure": {"origin_choice": 2, "cell": {"a": 3.962, "c": 13.731}, "sites": [["La", "2c", 0.25, 0.25, 0.0935], ["Sn", "2c", 0.25, 0.25, 0.6215], ["O", "2a", 0.75, 0.25, 0], ["S", "2c", 0.25, 0.25, 0.3999], ["S", "2c", 0.25, 0.25, 0.7977]], "relaxed_in": "r²SCAN", "before_relaxation": {"source": "a calculated one from the Alexandria database", "space_group": "P4/nmm", "origin_choice": 2, "cell": {"a": 3.984, "c": 13.768}, "sites": [["La", "2c", 0.25, 0.25, 0.0931], ["Sn", "2c", 0.25, 0.25, 0.6211], ["O", "2a", 0.75, 0.25, 0], ["S", "2c", 0.25, 0.25, 0.4001], ["S", "2c", 0.25, 0.25, 0.7988]]}}, "values": {"formation_energy_eV_per_atom": -1.914, "energy_above_hull_meV_per_atom": 81, "cohesive_energy_eV_per_atom": 5.1, "band_gap_eV": 0.0, "states_at_fermi_level_per_eV_per_atom": 0.22, "unenhanced_sommerfeld_coefficient_mJ_per_K2_per_mol_of_atoms": 0.51, "density_g_per_cm3": 5.2, "volume_Å3_per_atom": 21.55, "magnetic_order": "none", "formation_energy_with_spin_orbit_eV_per_atom": -1.911, "band_gap_with_spin_orbit_eV": 0.0, "states_at_fermi_level_with_spin_orbit_per_eV_per_atom": 0.22, "dimensions_of_bonding": 3, "is_polar": false, "nearest_neighbours_Å": {"La–O": 2.36, "Sn–S": 2.42}, "neighbours": {"La": "4 O at 2.36 Å and 4 S at 3.17 Å", "Sn": "6 S (1 at 2.42, 4 at 2.82 and 1 at 3.04 Å) [SnS₆ octahedron, uneven bonds, angles 84 to 96°]", "O": "4 La at 2.36 Å", "S1": "5 Sn (4 at 2.82 and 1 at 3.04 Å)", "S2": "1 Sn at 2.42 Å and 4 La at 3.17 Å"}, "shortest_distances_of_other_pairs_Å": {"La–La": 3.8, "Sn–Sn": 3.96}, "lowest_mixture_of_other_formulas": [{"formula": "La2SnO2S3", "space_group": "Pnma", "share_of_atoms": 0.8, "formation_energy_eV_per_atom": -2.373, "structure_is_from": "the Materials Project"}, {"formula": "SnS", "space_group": "Pnma", "share_of_atoms": 0.2, "formation_energy_eV_per_atom": -0.488, "structure_is_from": "the Materials Project"}], "energy_above_that_mixture_meV_per_atom": 81}, "notes_on_the_results": {"notes": ["Through its 4 O and 4 S, La shares faces with 4 La, edges with 4 La, and corners with 4 La and 4 Sn. Through its 6 S, Sn shares edges with 8 Sn, and corners with 4 La and 4 Sn (Sn–S–Sn 168°).", "The formation energy is relative to double hcp La, grey Sn, O₂ molecules and orthorhombic S₈.", "No lower state came from starting with parallel spins."]}, "run_times": {"relaxation_and_ground_state": ["The learned potential PET-MAD, first guess at the structure, which DFT may not use (10 atoms): 14 s on 4 vCPUs (Intel Xeon).", "r²SCAN single point, 4 runs (10 atoms): from 8 s (243 k-points, light settings) to 15 s (243 k-points, spin-polarised, light settings) on 4 vCPUs (AMD EPYC), summing to 47 s.", "r²SCAN relaxation, 2 runs (10 atoms): 10 s (196 k-points, 8 steps) and 11 s (400 k-points, 5 steps) on 16 vCPUs (AMD EPYC).", "r²SCAN single point with band energies (10 atoms, 196 k-points, bands at 123 k-points): 8 s on 16 vCPUs (AMD EPYC).", "r²SCAN single point with density of states (10 atoms, 150 k-points, 1,200-point k-mesh for the density of states): 14 s on 16 vCPUs (AMD EPYC).", "r²SCAN+SOC single point with density of states (10 atoms, 150 k-points, 1,200-point k-mesh for the density of states): 22 s on 16 vCPUs (AMD EPYC).", "Together these used 21 vCPU-minutes."]}}